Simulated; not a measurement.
{"series": "Loss of C2H4 from Zn(C2H4)Z2 as a neutral molecule, in the gas", "what_changes": "the ligand Z, which stays", "about": "These values are gathered from the members' own records, and the series may have further members that aren't given here. A pair of members is compared in the methods that have both. The methods disagree on it if two put it in opposite orders, each by more than any stated margin, and it's otherwise too close to tell if one is within that margin. Signs are counted likewise. A percentage is null where the mean size is within the margin. Agreement between methods doesn't show that they're right.", "quantities": [{"quantity": "the reaction's enthalpy at 298 K, in kJ/mol", "methods_and_checks": ["Single points, in Gaussian bases, on PBE0-D3(BJ) structures, with shared vibrational and spin–orbit terms. CCSD(T) is in a triple-zeta basis, with MP2's correction to quadruple zeta. A member may never have been made. The check that follows covers only the members that are marked as within it. On 25 measured binding enthalpies of neutral ligands (mostly CO on transition metals, and amines and ethers on group 13), ωB97M-V is off by a mean of 13 kJ/mol (12%), and misses the marks that were set beforehand."], "members": [{"member": "ZnMe2(C2H4) (Z = Me)", "note": "In the lowest form found, C2H4 is only loosely held, over 1.3 times the sum of the covalent radii from the centre.", "ωB97M-V": 7.5, "PBE0-D3(BJ)": 8.2, "r²SCAN-D4": 8.8, "ωB97M(2)": 7.3, "CCSD(T)": 8.7}, {"member": "ZnEt2(C2H4) (Z = Et)", "note": "In the lowest form found, C2H4 is only loosely held, over 1.3 times the sum of the covalent radii from the centre.", "ωB97M-V": 12.9, "PBE0-D3(BJ)": 13.2, "r²SCAN-D4": 13.1, "ωB97M(2)": 12.1, "CCSD(T)": 14.0}, {"member": "ZnCl2(C2H4) (Z = Cl)", "note": "In the lowest form found, C2H4 is only loosely held, over 1.3 times the sum of the covalent radii from the centre.", "ωB97M-V": 30.2, "PBE0-D3(BJ)": 32.2, "r²SCAN-D4": 34.0, "ωB97M(2)": 30.5, "CCSD(T)": 35.3}, {"member": "Zn(acac)2(C2H4) (Z = acac, acetylacetonato)", "note": "In the lowest form found, C2H4 is only loosely held, over 1.3 times the sum of the covalent radii from the centre.", "ωB97M-V": 12.5, "PBE0-D3(BJ)": 11.6, "r²SCAN-D4": 12.1, "ωB97M(2)": 11.5, "CCSD(T)": 13.5}], "agreement": {"margin": 4.0, "all methods": {"on_each_member's_sign": {"agree": 4, "disagree": 0}, "on_each_pair's_order": {"agree": 4, "disagree": 0, "too_close_to_tell": 2}}, "PBE0-D3(BJ) against ωB97M-V": {"on_each_member's_sign": {"agree": 4, "disagree": 0}, "on_each_pair's_order": {"agree": 4, "disagree": 0, "too_close_to_tell": 2}, "mean_difference": 0.525, "mean_absolute_difference_as_percent_of_the_mean_size": 6.2, "mean_absolute_difference_in_changes_between_members_as_percent_of_their_mean_size": 13.3}, "r²SCAN-D4 against ωB97M-V": {"on_each_member's_sign": {"agree": 4, "disagree": 0}, "on_each_pair's_order": {"agree": 4, "disagree": 0, "too_close_to_tell": 2}, "mean_difference": 1.23, "mean_absolute_difference_as_percent_of_the_mean_size": 9.0, "mean_absolute_difference_in_changes_between_members_as_percent_of_their_mean_size": 20.0}, "ωB97M(2) against ωB97M-V": {"on_each_member's_sign": {"agree": 4, "disagree": 0}, "on_each_pair's_order": {"agree": 5, "disagree": 0, "too_close_to_tell": 1}, "mean_difference": -0.425, "mean_absolute_difference_as_percent_of_the_mean_size": 3.6, "mean_absolute_difference_in_changes_between_members_as_percent_of_their_mean_size": 6.6}, "CCSD(T) against ωB97M-V": {"on_each_member's_sign": {"agree": 4, "disagree": 0}, "on_each_pair's_order": {"agree": 5, "disagree": 0, "too_close_to_tell": 1}, "mean_difference": 2.1, "mean_absolute_difference_as_percent_of_the_mean_size": 13.3, "mean_absolute_difference_in_changes_between_members_as_percent_of_their_mean_size": 18.1}}}]}